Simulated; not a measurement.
{"formula": "LaYF6", "space_group": "P4_2/m", "property": "electronic permittivity and Born charges", "method": {"name": "HSE06 perturbation theory, with the ions held, on the structure from r²SCAN", "program": "dft", "known_error": "In our tests of HSE06 on 19 crystals without moments, the electronic permittivity was typically 2% from the measured one, and at worst 35% too low."}, "notes": ["The indices and the reflectance, at normal incidence, hold well below the gap and above the vibrations, and the polarisability is by Clausius and Mossotti's relation. A single permittivity is a mean over directions, and the single index and the reflectance follow from the mean electronic permittivity. The principal indices are listed lowest first, and the birefringence is their spread.", "Tensors have x along a and y in the plane of a and b, and a Born tensor is that of the atom at its site's listed position, with a row for each direction of the field. An element's sites are numbered in the structure's order.", "The structure's stability wasn't tested in HSE06.", "The remaining notes are on the crystal's structure and ground state.", "The gap of a halide in r²SCAN is typically 25 to 35% too narrow, by our tests."], "values": {"electronic_permittivity": 2.36, "refractive_index": 1.54, "principal_refractive_indices": [1.535, 1.535, 1.54], "birefringence": 0.005, "reflectance_below_the_gap": 0.045, "electronic_polarisability_Å3_per_formula_unit": 8.68, "electronic_permittivity_tensor": [[2.36, 0, 0], [0, 2.36, 0], [0, 0, 2.37]], "born_charges_e": [{"site": "La", "mean": 4.01, "tensor": [[4.19, -0.2, 0], [-0.47, 3.69, 0], [0, 0, 4.15]]}, {"site": "Y", "mean": 3.79, "tensor": [[3.86, -0.16, 0], [0.16, 3.86, 0], [0, 0, 3.64]]}, {"site": "F1", "mean": -1.27, "tensor": [[-1.19, -0.43, 0], [-0.47, -1.21, 0], [0, 0, -1.41]]}, {"site": "F2", "mean": -1.31, "tensor": [[-1.34, -0.63, 0.35], [-0.63, -1.36, 0.4], [0.34, 0.39, -1.24]]}]}, "structure": {"cell": {"a": 5.408, "c": 7.967}, "sites": [["La", "2a", 0, 0, 0], ["Y", "2f", 0.5, 0.5, 0.25], ["F", "4j", 0.3035, 0.3569, 0], ["F", "8k", 0.1773, 0.2735, 0.3122]], "relaxed_in": "r²SCAN", "starting_structure": "a calculated one from the Alexandria database"}, "ground_state": {"method": "r²SCAN", "program": "dft", "energy_above_hull_meV_per_atom": 92, "magnetic_order": "none"}, "run_times": {"this_property": ["HSE06 single point (16 atoms, 18 k-points): 9 s on 16 vCPUs (Intel Xeon).", "HSE06 DFPT permittivity and Born charges with their ground state (16 atoms, 18 k-points, further k-points of its own for the field's response): 57 s on 16 vCPUs (Intel Xeon).", "Together these used 18 vCPU-minutes."]}}